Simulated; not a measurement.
{"material": "I-43m Pd₁₆S₇(110) on P6₃/mmc Cr₂AlC(0001)", "family": "joints between two conductors", "design": {"substrate": "Cr2AlC", "film": "Pd16S7", "fit": 1}, "method": "One abrupt interface between two stoichiometric slabs in vacuum, at 0 K, with the film strained to the substrate. Each crystal was relaxed beforehand in r²SCAN+rVV10 in VASP. The learned potential PET-MAD ranked its faces and endings, and with D3 chose the arrangement, and but for a ferromagnet set the film's thinning and inner displacements and each slab's far face, which DFT holds as they are. r²SCAN+rVV10 in our DFT code (PAW, 480 eV, dipole correction) relaxed up to 6 Å on each side of the interface, and the same atoms of each slab alone, for up to three pairs of endings. The values are those of the pair with the highest work of separation less what its two cuts cost in the potential.", "check_against_measurements": {"summary": "The works were compared with published values for 30 pairs. The 6 pairs of solid elements, whose values rest on estimated surface energies, were 0.27 J/m² off (root mean square), but the 24 of a metal on a carbide, nitride or boride, mostly measured as liquid drops and then raised by 28% (the median by which the solid metals' calculated surface energies exceed their liquids' measured surface tensions), were 1.3 J/m² too high on average, and their differences hardly beat predicting none (1.15 against 1.26 J/m²). The work functions of 41 faces, nearly all of elements, were 0.31 eV off, and 0.11 eV too low on average. Works between other compounds, and the distance, are unchecked. About a fifth of the library was added after this comparison: most of its magnets, ordered alloys and semimetals, every crystal of over 24 atoms, and those with Pr, Nd or a noble gas.", "properties": {"work of separation": {"bar": "missed, with an error in a change of 1.18 J/m², against a bar of 0.45 and 1.44 for predicting no change", "least_change_taken_as_resolved": "1.45 J/m²"}, "contact potential": {"bar": "missed, with an error in a change of 0.41 eV, against a bar of 0.30 and 0.82 for predicting no change", "least_change_taken_as_resolved": "0.45 eV"}}}, "known_limit": "Where a line on other endings gives only their values, their warnings weren't printed. Such an ending may have a field, charge in its bands, next to no gap or rearranged atoms, as about half of those in a test of junctions did.", "warnings": ["Nothing tests whether the two crystals would react, or whether this interface could be grown. Other faces, endings or oxygen contents can give very different values."], "substrate": {"formula": "Cr2AlC", "space_group": "P6_3/mmc", "lattice_lengths_A": [2.824, 2.824, 12.603], "face": "(0001)", "cells_in_the_ending": 1, "outer_planes_before_relaxing": "Cr, C at 1.1 Å, Cr at 2.1 Å", "bare_work_function_eV": 4.72}, "film": {"formula": "Pd16S7", "space_group": "I-43m", "lattice_lengths_A": [8.956, 8.956, 8.956], "face": "(110)", "cells_in_the_ending": 1, "outer_planes_before_relaxing": "Pd₄S₃, Pd₃ at 1.5 Å, PdS at 2.1 Å, Pd₂ at 2.6 Å", "bare_work_function_eV": 5.44}, "fit": "2 cells of Pd₁₆S₇(110) on 16 of Cr₂AlC(0001), with [1-1-1] along [5-4-10], in 110.5 Å² and 220 atoms; the film is strained by +1.4% and −4.0% in the plane and +1.7% along its normal", "values": {"work_of_separation_J_per_m2": 3.97, "shortest_distance_across_A": 2.23, "contact_potential_eV": 0.72}, "standard_errors": {"work_of_separation_J_per_m2": 0.06, "contact_potential_eV": 0.1, "shortest_distance_across_A": 0.08}, "definitions": {"work_of_separation_J_per_m2": "The energy to part the interface into two relaxed slabs, with the film still strained.", "shortest_distance_across_A": "The shortest distance between an atom of the substrate and one of the film.", "contact_potential_eV": "The film's work function less the substrate's, on the bare faces that join.", "standard_errors": "Rough allowances for tied endings, a field in a slab or charge in r²SCAN's bands. They aren't statistical, and leave out the method's own error."}, "search": ["the learned potential PET-MAD, with D3's dispersion, relaxed 64 placings of 4 pairs of endings, and has a work of separation of 3.96 J/m² for this one", "Cr₂AlC ends, before relaxing and in one cell of its face, in Cr, C at 1.1 Å, Cr at 2.1 Å", "Pd₁₆S₇ ends, before relaxing and in one cell of its face, in Pd₄S₃, Pd₃ at 1.5 Å, PdS at 2.1 Å, Pd₂ at 2.6 Å"], "other_endings": ["in the same DFT with Cr₂AlC ending in Al, Cr at 2.1 Å and Pd₁₆S₇ ending in Pd₃, PdS at 0.6 Å, Pd₂ at 1.1 Å, S₂ at 1.7 Å, which ranks 0.13 J/m² behind: contact potential +0.52 eV and work of separation 3.85 J/m²", "in the same DFT with Pd₁₆S₇ ending in Pd₃, PdS at 0.6 Å, Pd₂ at 1.1 Å, S₂ at 1.7 Å, which ranks 0.29 J/m² behind: contact potential +0.29 eV and work of separation 3.68 J/m²", "another pair of endings ties with the first, in this ranking or in the potential's alone, so its values could have come first"], "bonding": "shortest distance across 2.23 Å (S–Cr, the film's atom first); contacts within 1.17 times their covalent radii and 0.7 Å of both atoms' shortest: S–Cr 13.6 per nm² at 2.23–2.76 Å, Pd–Cr 19.9 per nm² at 2.47–2.99 Å", "structure": {"cell_A": [[-1.412, 7.338, 0.0], [-14.121, -4.892, 0.0], [0.0, 0.0, 38.4]], "symbols": "Al Cr C Cr Al Cr C Cr Al Cr C Cr Al Cr C Cr Al Cr C Cr Al Cr C Cr Al Cr C Cr Al Cr C Cr Al Cr C Cr Al Cr C Cr Al Cr C Cr Al Cr C Cr Al Cr C Cr Al Cr C Cr Al Cr C Cr Al Cr C Cr Al Cr C Cr Al Cr C Cr Al Cr C Cr Al Cr C Cr Al Cr C Cr Al Cr C Cr Al Cr C Cr Al Cr C Cr Al Cr C Cr Al Cr C Cr Al Cr C Cr Al Cr C Cr Al Cr C Cr Al Cr C Cr Al Cr C Cr Al Cr C Cr Pd Pd Pd S Pd Pd Pd S S Pd Pd Pd S Pd Pd Pd Pd Pd Pd Pd S S S Pd Pd Pd S Pd Pd Pd S S Pd Pd Pd S Pd Pd Pd Pd Pd Pd Pd S S S Pd Pd Pd S Pd Pd Pd S S Pd Pd Pd S Pd Pd Pd Pd Pd Pd Pd S S S Pd Pd Pd S Pd Pd Pd S S Pd Pd Pd S Pd Pd Pd Pd Pd Pd Pd S S S", "substrate_atoms": 128, "positions_from_the_learned_potential_A": [[-12.71, -0.81, 7.34], [-11.3, -1.63, 9.51], [-12.71, -2.44, 10.57], [-12.71, -0.81, 11.65], [-11.3, -1.64, 13.72], [-12.74, -0.81, 15.76], [-12.7, -2.44, 16.8], [-11.35, -1.63, 17.91], [-14.13, 1.64, 7.34], [-12.71, 0.82, 9.51], [-14.12, 0.0, 10.57], [-14.12, 1.63, 11.65], [-12.72, 0.83, 13.72], [-14.13, 1.66, 15.84], [-14.1, 0.02, 16.9], [-12.65, 0.79, 17.89], [-9.89, -0.81, 7.34], [-8.47, -1.63, 9.51], [-9.88, -2.44, 10.57], [-9.88, -0.81, 11.65], [-8.45, -1.64, 13.75], [-9.88, -0.87, 15.8], [-9.9, -2.47, 16.91], [-8.48, -1.63, 17.97], [-11.3, 1.64, 7.34], [-9.88, 0.82, 9.51], [-11.3, 0.0, 10.57], [-11.3, 1.63, 11.65], [-9.88, 0.81, 13.73], [-11.31, 1.64, 15.79], [-11.31, -0.04, 16.77], [-9.99, 0.75, 17.89], [-11.3, -3.26, 7.34], [-11.3, 3.26, 9.51], [-12.71, 2.45, 10.57], [-11.3, -3.26, 11.65], [-11.29, 3.27, 13.73], [-11.29, -3.29, 15.81], [-12.73, 2.44, 16.92], [-11.24, 3.22, 17.89], [-7.07, -0.81, 7.34], [-5.65, -1.63, 9.51], [-7.06, -2.44, 10.57], [-7.06, -0.81, 11.65], [-5.64, -1.63, 13.77], [-7.03, -0.82, 15.9], [-8.49, 4.86, 16.95], [-5.7, -1.7, 18.05], [-8.48, 1.64, 7.34], [-7.06, 0.82, 9.51], [-8.47, 0.0, 10.57], [-8.47, 1.63, 11.65], [-7.05, 0.81, 13.77], [-8.45, 1.64, 15.85], [-8.52, -0.03, 16.89], [-7.15, 0.71, 18.01], [-9.89, 4.08, 7.34], [-8.47, 3.26, 9.51], [-9.88, 2.45, 10.57], [-9.88, 4.08, 11.65], [-8.47, 3.25, 13.75], [-9.87, 4.05, 15.84], [-9.88, 2.39, 16.87], [-8.48, 3.27, 18.11], [-5.65, 1.64, 7.34], [-4.24, 0.82, 9.51], [-5.65, 0.0, 10.57], [-5.65, 1.63, 11.65], [-4.25, 0.82, 13.77], [-5.63, 1.61, 15.96], [-5.64, 0.0, 17.06], [-4.13, 0.87, 18.09], [-7.07, 4.08, 7.34], [-5.65, 3.26, 9.51], [-7.06, 2.45, 10.57], [-7.06, 4.08, 11.65], [-5.65, 3.25, 13.78], [-7.08, 4.06, 15.87], [-7.08, 2.41, 16.98], [-5.74, 3.3, 17.98], [-2.83, 1.64, 7.34], [-1.41, 0.82, 9.51], [-2.82, 0.0, 10.57], [-2.82, 1.63, 11.65], [-1.42, 0.82, 13.75], [-2.84, 1.66, 15.86], [-2.81, 0.02, 16.92], [-1.43, 0.9, 17.92], [-4.24, 4.08, 7.34], [-2.82, 3.26, 9.51], [-4.24, 2.45, 10.57], [-4.24, 4.08, 11.65], [-2.84, 3.27, 13.75], [-4.22, 4.04, 15.91], [-4.2, 2.46, 17.04], [-2.67, 3.29, 18.13], [-4.24, -0.81, 7.34], [-4.24, 5.71, 9.51], [-5.65, 4.9, 10.57], [-4.24, -0.81, 11.65], [-4.24, 5.71, 13.77], [-4.27, -0.79, 15.92], [-5.66, 4.9, 16.95], [-4.18, 5.73, 17.93], [-14.13, -3.26, 7.34], [-12.71, -4.07, 9.51], [-14.12, -4.89, 10.57], [-14.12, -3.26, 11.65], [-12.72, -4.07, 13.73], [-14.13, -3.26, 15.82], [-14.1, -4.85, 16.95], [-12.71, -3.99, 18.01], [-1.42, 4.08, 7.34], [-14.12, -1.63, 9.51], [-1.41, 2.45, 10.57], [-1.41, 4.08, 11.65], [-14.14, -1.63, 13.72], [-1.42, 4.11, 15.84], [-1.4, 2.5, 16.89], [-14.05, -1.64, 17.93], [-2.83, 6.53, 7.34], [-1.41, 5.71, 9.51], [-2.82, 4.9, 10.57], [-2.82, 6.52, 11.65], [-1.42, 5.72, 13.74], [-2.78, 6.55, 15.85], [-2.81, 4.91, 16.91], [-1.38, 5.71, 17.98], [-14.1, -0.83, 31.06], [-2.87, 4.12, 30.98], [-12.96, -3.43, 31.03], [-4.61, -0.57, 30.91], [-1.48, 1.91, 30.28], [-4.29, 1.61, 30.21], [-2.38, -0.67, 30.38], [-1.55, 7.13, 30.07], [-4.8, 3.79, 29.91], [-13.27, -2.04, 28.78], [-1.41, 5.05, 28.99], [-4.95, -0.66, 28.6], [-1.39, 2.87, 28.22], [-4.09, 5.18, 28.11], [-14.25, 2.72, 28.2], [-2.94, 1.02, 27.93], [-2.8, 3.47, 26.41], [-0.55, 1.45, 26.44], [-1.29, 5.76, 26.41], [-5.95, 4.1, 26.32], [-13.28, 0.03, 26.43], [-1.95, -0.62, 26.51], [-4.91, 2.07, 26.49], [-3.16, 1.07, 24.92], [-14.21, 2.76, 24.81], [-4.0, 5.3, 24.82], [-1.39, 2.58, 24.26], [-5.04, -0.76, 24.28], [-1.41, 4.78, 23.71], [-13.28, -2.15, 23.61], [-4.79, 3.95, 23.22], [-1.45, 6.97, 23.14], [-2.27, -0.36, 22.73], [-4.6, 1.78, 22.73], [-1.93, 2.14, 22.01], [-4.49, -0.41, 22.08], [-13.55, -3.88, 21.44], [-3.26, 4.52, 21.64], [-14.16, -0.82, 21.34], [-5.74, 0.34, 20.15], [-5.28, 5.57, 20.13], [-4.56, 2.74, 20.14], [-2.78, 6.81, 20.1], [-2.55, 1.55, 19.78], [-13.01, -2.37, 19.76], [-1.77, 4.63, 19.85], [-6.34, -2.06, 31.06], [-9.23, -2.0, 30.98], [-6.6, 2.68, 31.03], [-12.38, 0.65, 30.91], [-9.25, 3.13, 30.28], [-12.06, 2.83, 30.21], [-10.14, 0.56, 30.38], [-7.9, 1.01, 30.07], [-11.15, -2.32, 29.91], [-6.92, 4.07, 28.78], [-7.77, -1.07, 28.99], [-12.72, 0.56, 28.6], [-9.16, 4.09, 28.22], [-10.44, -0.94, 28.11], [-6.48, 1.49, 28.2], [-10.7, 2.24, 27.93], [-9.16, -2.64, 26.41], [-8.31, 2.68, 26.44], [-7.64, -0.35, 26.41], [-12.3, -2.01, 26.32], [-5.52, -1.19, 26.43], [-9.72, 0.6, 26.51], [-12.67, 3.29, 26.49], [-10.92, 2.29, 24.92], [-6.44, 1.54, 24.81], [-10.36, -0.82, 24.82], [-9.25, 3.9, 24.36], [-12.81, 0.46, 24.26], [-7.81, -1.23, 23.75], [-7.02, 3.97, 23.74], [-11.04, -2.06, 23.07], [-7.88, 0.95, 23.17], [-10.13, 0.97, 22.71], [-12.39, 3.07, 22.69], [-9.71, 3.56, 22.09], [-12.38, 0.88, 22.01], [-7.1, 2.34, 21.52], [-9.51, -1.37, 21.49], [-6.36, -1.96, 21.54], [-13.67, 1.59, 20.01], [-11.51, -0.2, 20.05], [-10.9, -3.28, 20.09], [-9.08, 1.18, 20.14], [-10.08, 3.24, 19.8], [-6.96, 3.87, 19.77], [-7.81, -0.78, 19.89]], "relaxed_positions_A": [[-12.71, -0.81, 7.34], [-11.3, -1.63, 9.51], [-12.71, -2.44, 10.57], [-12.71, -0.81, 11.65], [-11.3, -1.62, 13.72], [-12.72, -0.79, 15.79], [-12.7, -2.43, 16.8], [-11.33, -1.65, 17.87], [-14.13, 1.64, 7.34], [-12.71, 0.82, 9.51], [-14.12, 0.0, 10.57], [-14.12, 1.63, 11.65], [-12.73, 0.83, 13.71], [-14.13, 1.65, 15.83], [-14.11, 0.02, 16.91], [-12.67, 0.82, 17.88], [-9.89, -0.81, 7.34], [-8.47, -1.63, 9.51], [-9.88, -2.44, 10.57], [-9.88, -0.81, 11.65], [-8.46, -1.62, 13.72], [-9.88, -0.81, 15.8], [-9.87, -2.43, 16.88], [-8.45, -1.6, 17.9], [-11.3, 1.64, 7.34], [-9.88, 0.82, 9.51], [-11.3, 0.0, 10.57], [-11.3, 1.63, 11.65], [-9.88, 0.82, 13.72], [-11.31, 1.65, 15.76], [-11.3, -0.0, 16.82], [-9.94, 0.85, 17.85], [-11.3, -3.26, 7.34], [-11.3, 3.26, 9.51], [-12.71, 2.45, 10.57], [-11.3, -3.26, 11.65], [-11.29, 3.28, 13.71], [-11.29, -3.27, 15.78], [-12.7, 2.45, 16.88], [-11.25, 3.26, 17.85], [-7.07, -0.81, 7.34], [-5.65, -1.63, 9.51], [-7.06, -2.44, 10.57], [-7.06, -0.81, 11.65], [-5.65, -1.62, 13.73], [-7.04, -0.79, 15.82], [-8.46, 4.91, 16.9], [-5.65, -1.62, 17.94], [-8.48, 1.64, 7.34], [-7.06, 0.82, 9.51], [-8.47, 0.0, 10.57], [-8.47, 1.63, 11.65], [-7.04, 0.83, 13.73], [-8.46, 1.67, 15.79], [-8.48, 0.02, 16.87], [-7.09, 0.8, 17.92], [-9.89, 4.08, 7.34], [-8.47, 3.26, 9.51], [-9.88, 2.45, 10.57], [-9.88, 4.08, 11.65], [-8.47, 3.28, 13.72], [-9.86, 4.11, 15.79], [-9.87, 2.46, 16.81], [-8.46, 3.32, 18.01], [-5.65, 1.64, 7.34], [-4.24, 0.82, 9.51], [-5.65, 0.0, 10.57], [-5.65, 1.63, 11.65], [-4.24, 0.83, 13.74], [-5.63, 1.66, 15.88], [-5.64, 0.03, 16.95], [-4.17, 0.85, 18.0], [-7.07, 4.08, 7.34], [-5.65, 3.26, 9.51], [-7.06, 2.45, 10.57], [-7.06, 4.08, 11.65], [-5.64, 3.26, 13.74], [-7.06, 4.1, 15.8], [-7.08, 2.45, 16.91], [-5.74, 3.33, 17.95], [-2.83, 1.64, 7.34], [-1.41, 0.82, 9.51], [-2.82, 0.0, 10.57], [-2.82, 1.63, 11.65], [-1.42, 0.83, 13.73], [-2.83, 1.68, 15.83], [-2.81, 0.03, 16.86], [-1.44, 0.84, 17.9], [-4.24, 4.08, 7.34], [-2.82, 3.26, 9.51], [-4.24, 2.45, 10.57], [-4.24, 4.08, 11.65], [-2.83, 3.28, 13.73], [-4.22, 4.06, 15.87], [-4.22, 2.47, 16.99], [-2.74, 3.26, 18.07], [-4.24, -0.81, 7.34], [-4.24, 5.71, 9.51], [-5.65, 4.9, 10.57], [-4.24, -0.81, 11.65], [-4.24, 5.71, 13.74], [-4.24, -0.77, 15.84], [-5.65, 4.92, 16.88], [-4.21, 5.75, 17.88], [-14.13, -3.26, 7.34], [-12.71, -4.07, 9.51], [-14.12, -4.89, 10.57], [-14.12, -3.26, 11.65], [-12.72, -4.08, 13.73], [-14.13, -3.25, 15.82], [-14.09, -4.86, 16.93], [-12.68, -4.01, 17.96], [-1.42, 4.08, 7.34], [-14.12, -1.63, 9.51], [-1.41, 2.45, 10.57], [-1.41, 4.08, 11.65], [-14.14, -1.63, 13.72], [-1.41, 4.1, 15.83], [-1.39, 2.49, 16.92], [-14.06, -1.62, 17.95], [-2.83, 6.53, 7.34], [-1.41, 5.71, 9.51], [-2.82, 4.9, 10.57], [-2.82, 6.52, 11.65], [-1.41, 5.71, 13.73], [-2.79, 6.55, 15.8], [-2.82, 4.91, 16.88], [-1.43, 5.7, 17.95], [-14.17, -0.97, 31.08], [-2.94, 3.98, 31.0], [-13.02, -3.58, 31.04], [-4.67, -0.71, 30.92], [-1.54, 1.77, 30.3], [-4.35, 1.47, 30.22], [-2.44, -0.81, 30.39], [-1.61, 6.99, 30.08], [-4.86, 3.65, 29.92], [-13.34, -2.18, 28.8], [-1.48, 4.9, 29.01], [-5.01, -0.81, 28.61], [-1.45, 2.73, 28.23], [-4.15, 5.03, 28.13], [-14.31, 2.57, 28.21], [-3.0, 0.87, 27.95], [-2.87, 3.33, 26.42], [-0.61, 1.31, 26.45], [-1.35, 5.62, 26.42], [-6.01, 3.96, 26.34], [-13.35, -0.11, 26.45], [-2.02, -0.77, 26.52], [-4.97, 1.93, 26.51], [-3.22, 0.93, 24.94], [-14.27, 2.62, 24.83], [-4.07, 5.16, 24.83], [-1.5, 2.47, 24.26], [-5.12, -0.93, 24.28], [-1.5, 4.69, 23.67], [-13.4, -2.3, 23.63], [-4.81, 3.78, 23.23], [-1.54, 6.88, 23.12], [-2.36, -0.5, 22.71], [-4.67, 1.61, 22.72], [-2.01, 2.04, 22.01], [-4.58, -0.59, 22.07], [-13.62, -3.95, 21.43], [-3.36, 4.38, 21.59], [-14.23, -0.92, 21.27], [-5.94, 0.14, 20.06], [-5.39, 5.41, 20.06], [-4.63, 2.51, 20.1], [-2.9, 6.74, 20.07], [-2.59, 1.5, 19.74], [-12.94, -2.49, 19.76], [-1.85, 4.58, 19.83], [-6.4, -2.2, 31.08], [-9.29, -2.14, 31.0], [-6.67, 2.54, 31.04], [-12.44, 0.51, 30.92], [-9.31, 2.99, 30.3], [-12.12, 2.69, 30.22], [-10.21, 0.42, 30.39], [-7.97, 0.87, 30.08], [-11.21, -2.46, 29.92], [-6.98, 3.93, 28.8], [-7.83, -1.21, 29.01], [-12.78, 0.42, 28.61], [-9.22, 3.95, 28.23], [-10.51, -1.08, 28.13], [-6.55, 1.35, 28.21], [-10.77, 2.1, 27.95], [-9.22, -2.79, 26.42], [-8.38, 2.53, 26.45], [-7.7, -0.49, 26.42], [-12.36, -2.16, 26.34], [-5.58, -1.33, 26.45], [-9.78, 0.46, 26.52], [-12.74, 3.15, 26.51], [-10.99, 2.15, 24.94], [-6.5, 1.4, 24.83], [-10.42, -0.96, 24.83], [-9.29, 3.72, 24.32], [-12.9, 0.3, 24.27], [-7.87, -1.4, 23.77], [-7.04, 3.8, 23.75], [-11.16, -2.27, 23.16], [-7.95, 0.78, 23.19], [-10.19, 0.78, 22.7], [-12.47, 2.88, 22.69], [-9.75, 3.33, 22.07], [-12.44, 0.7, 22.03], [-7.18, 2.14, 21.54], [-9.61, -1.65, 21.6], [-6.4, -2.16, 21.56], [-13.72, 1.47, 20.04], [-11.57, -0.37, 20.05], [-10.86, -3.49, 20.07], [-9.05, 0.82, 20.15], [-10.06, 2.86, 19.74], [-6.99, 3.67, 19.78], [-7.94, -1.16, 20.03]], "largest_force_eV_per_A": 0.073}, "run_times": ["structure search with the learned potential PET-MAD and D3 (220 atoms): 390 s on 16 vCPUs (Intel Xeon).", "r²SCAN+rVV10 relaxation of a slab in our DFT code, 7 runs (92 to 220 atoms): 45 to 1,399 s each on 16 vCPUs (AMD EPYC, Intel Xeon).", "r²SCAN+rVV10 single point of a slab in our DFT code, 7 runs (92 to 220 atoms): 25 to 600 s each on 16 vCPUs (AMD EPYC)."]}